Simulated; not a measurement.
{"formula": "Sc2MnInC", "space_group": "P4/mmm", "property": "magnetic ground state among collinear orders", "method": {"name": "r²SCAN", "program": "dft", "known_error": "On metals of V to Ni other than oxides and halides in our tests, it told rightly whether a magnet has a net moment or is an antiferromagnet in 82 of 96, made strong magnets' net moments 14% too large on average, and gave moments to 13 of 22 that have no magnetic order. Its competing phases and elements may have used any of our builds. Put on one zero, their energies agreed within 0.13 meV per atom in nine of ten, but about one magnetic run in fifty ended in another state."}, "notes": ["The moments are spins alone, and a site's is that within a sphere whose radius is about 0.4 of its atom's shortest bond.", "Plain r²SCAN's moments in the antiferromagnetic metals that we tested were about right where the measured ones are large, but 1 to 2 μB too high where those are about 2 μB or less. Plain r²SCAN also gives moments, small or large, to many metals that have no magnetic order."], "caution": "Some of these results are doubtful; see the notes after them.", "values": {"magnetic_order": "antiferromagnetic", "kind_of_order_is_decided_in_this_method": true, "net_moment_μB_per_formula_unit": 0.0, "site_moments_μB": {"Mn": [3.15, -3.15], "In": [0.05, -0.05]}, "list_of_orders": [{"order": "the ground state's order (spins opposed in all of the Mn–Mn pairs at 4.20 Å and none at 4.53 Å)", "energy_meV_per_magnetic_atom": -181}, {"order": "spins opposed in all of the Mn–Mn pairs at 4.20 Å and all at 4.53 Å", "energy_meV_per_magnetic_atom": -43}, {"order": "spins opposed in all of the Mn–Mn pairs at 4.20 Å and half at 4.53 Å", "energy_meV_per_magnetic_atom": -13.9}, {"order": "parallel spins", "energy_meV_per_magnetic_atom": 0}]}, "structure": {"cell": {"a": 4.567, "c": 4.049}, "sites": [["Sc", "2e", 0, 0.5, 0.5], ["Mn", "1a", 0, 0, 0], ["In", "1c", 0.5, 0.5, 0], ["C", "1b", 0, 0, 0.5]], "relaxed_in": "r²SCAN", "starting_structure": "a calculated one from the Alexandria database"}, "ground_state": {"method": "r²SCAN", "program": "dft", "energy_above_hull_meV_per_atom": 0}, "notes_on_the_results": {"notes": ["By their coarse meshes of k-points, the list's energies can be several meV off.", "Spins are opposed in all of the Mn–Mn pairs at 4.05 Å and in none at 4.57 Å. The spins form alternating (001) layers, 4.0 Å apart.", "This is the lowest state found from six collinear starts. The list's distances and energies, per Mn, are from rougher runs with fewer k-points, on the structure relaxed from parallel spins. With the two compared states relaxed and with the full k-points, this state lies 225 meV per Mn below parallel spins. The list leaves out further states, from +20 up."]}}